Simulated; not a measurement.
{"material": "amorphous Si₅₃H₂₆N₁₁C₁₀ at 2.254 g/cm³", "nominal_atomic_percent": {"C": 10.0, "H": 26.0, "N": 11.0, "Si": 53.0}, "how_its_cells_were_made": "Learned potentials (NEPs) cooled 6 melts of about 120 atoms (starting temperature 3100 to 3600 K) at 6.7 to 31 K/ps, at the stated density. Of several coolings of each, the amorphous one of lowest energy was annealed by the learned potential PET-MAD. The amorphous ones were 5 from NEP89 and 1 from the NEP fitted to PBEsol. VASP, in r²SCAN+rVV10 without spin, then relaxed each glass's atoms at 0 K. Springs hindered gas molecules from forming while it was hot. The density is an input. So fast a quench leaves far more dangling bonds than a real film has, and the composition may really crystallise or unmix.", "caution": "Some of these results are doubtful; see the notes after them.", "cell": "Number 6 of 6. One cell's values scatter about the glass's.", "atoms_in_the_cell": {"C": 12, "H": 31, "N": 13, "Si": 63}, "structure": {"method": "A learned potential's quench, last relaxed in r²SCAN+rVV10 by our DFT code.", "cubic_cell_side_angstrom": 11.615, "positions_angstrom": {"C": [[11.22, 5.91, 4.53], [5.43, 6.6, 6.21], [9.6, 7.85, 6.37], [3.15, 6.79, 4.09], [10.79, 8.85, 6.26], [1.72, 7.02, 7.73], [2.13, 5.89, 8.6], [1.09, 5.66, 9.74], [9.82, 7.73, 9.34], [0.97, 6.9, 10.61], [8.28, 6.49, 1.63], [2.29, 7.62, 6.67]], "H": [[11.06, 5.03, 3.9], [9.12, 5.96, 2.08], [1.99, 7.13, 10.92], [3.06, 8.38, 10.46], [7.6, 5.97, 10.45], [7.4, 3.57, 4.08], [0.69, 7.79, 10.03], [10.27, 7.31, 0.53], [8.18, 5.72, 3.65], [0.68, 7.32, 7.94], [0.33, 6.05, 1.65], [9.58, 7.83, 3.66], [9.57, 3.76, 3.75], [5.92, 2.21, 4.36], [10.22, 4.66, 10.16], [3.18, 6.82, 0.82], [2.05, 5.01, 7.93], [8.96, 8.37, 9.54], [10.68, 8.4, 9.2], [8.49, 2.14, 6.56], [0.27, 6.58, 3.97], [8.51, 6.44, 0.56], [1.67, 4.78, 0.73], [9.98, 7.14, 10.23], [8.33, 7.54, 1.93], [10.77, 9.43, 7.19], [3.45, 9.28, 2.4], [3.0, 7.54, 3.3], [2.18, 6.35, 4.34], [0.09, 5.62, 5.46], [9.23, 1.47, 0.44]], "N": [[3.9, 4.69, 2.05], [3.59, 4.82, 10.71], [4.36, 4.38, 7.86], [4.39, 4.32, 4.83], [6.68, 4.06, 6.44], [5.65, 6.12, 0.47], [8.13, 5.94, 4.66], [0.23, 3.12, 8.72], [10.49, 5.34, 7.63], [5.34, 6.61, 9.24], [5.83, 6.21, 3.29], [6.97, 8.53, 7.81], [7.81, 6.03, 7.94]], "Si": [[10.88, 10.71, 0.69], [6.03, 1.44, 8.04], [7.68, 4.28, 7.87], [1.69, 11.03, 9.51], [7.97, 4.19, 5.3], [8.64, 11.03, 7.66], [3.47, 2.99, 2.19], [6.95, 9.9, 8.87], [6.55, 6.93, 4.68], [5.01, 11.14, 8.93], [7.57, 0.96, 6.3], [10.51, 10.26, 4.87], [8.13, 9.02, 6.61], [3.95, 5.52, 9.13], [11.5, 0.48, 6.18], [9.7, 3.94, 6.83], [3.43, 1.61, 6.07], [5.12, 4.77, 6.33], [1.4, 1.7, 5.0], [7.93, 0.71, 0.57], [4.27, 5.48, 3.55], [1.86, 4.4, 10.93], [11.25, 4.73, 9.07], [4.17, 1.84, 0.22], [6.62, 5.68, 1.83], [6.92, 9.24, 4.67], [9.44, 6.7, 7.85], [6.33, 6.96, 7.82], [3.85, 11.08, 6.85], [6.38, 6.78, 10.68], [1.56, 10.71, 7.17], [1.87, 0.14, 3.32], [8.58, 10.28, 3.42], [3.0, 1.47, 9.79], [6.97, 9.06, 11.1], [3.83, 10.55, 3.1], [8.57, 10.14, 0.99], [8.17, 0.87, 4.0], [4.5, 2.64, 4.33], [9.44, 0.98, 9.15], [4.08, 2.66, 8.02], [7.57, 2.51, 9.38], [11.17, 2.87, 1.38], [1.22, 2.73, 2.93], [2.71, 9.64, 11.18], [0.94, 9.2, 1.26], [9.3, 2.66, 2.75], [4.99, 0.07, 1.48], [10.79, 2.14, 7.7], [0.89, 2.4, 10.23], [0.83, 9.71, 3.64], [6.65, 1.34, 2.43], [9.67, 6.91, 4.81], [4.68, 9.75, 5.12], [11.33, 0.34, 10.42], [4.98, 10.33, 11.23], [3.85, 7.57, 5.66], [7.27, 3.43, 1.68], [4.02, 5.61, 0.59], [1.07, 8.82, 5.89], [0.11, 7.12, 0.65], [0.81, 0.82, 1.26], [6.48, 2.38, 11.38]]}}, "density": {"method": "It's an input.", "g_per_cm3": 2.25}, "pressure": {"method": "The static pressure at that density, in r²SCAN+rVV10 by our DFT code.", "known_error": "It was within 1.5 GPa of VASP's in 19 films. It depends on the quench, and isn't a prediction of a deposited film's stress.", "gpa": 2.8}, "thermal_conductivity": {"method": "Calculated by the harmonic theory of Allen and Feldman, in r²SCAN+rVV10 without spin, by our plane-wave PAW DFT code. That relaxed the cell's atoms again at its volume, to 0.003 eV/Å, and found its force constants by perturbation theory, at 500 eV and the k-point (¼, ¼, ¼). They were interpolated to 4×4×4 wavevectors. The long-ranged forces of the Born charges are left out in this cell, and the levels there are smeared by 0.05 eV. A mode's diffusivity sums its couplings to the others by the heat flux, and we gave that sum's delta function a Gaussian's standard deviation of 1.3 meV, which is four spacings of the lower half of the modes. The modes have Bose–Einstein statistics, and the structure is frozen at every temperature. Anharmonicity, the long free paths of sound waves, any electrons' heat and a film's interfaces are left out.", "known_error": "It failed its check, and can read far too low. For 17 films of silicon nitride, silicon and carbon at room temperature, it gave a median 0.7 of the measured value, and 0.4 to 1.0 for eight in ten. It told them apart no better than one constant does. Hydrogenated silicon came out at a third of the measured value, and a bulk diamond-like carbon at under a tenth. Three carbon films read 0.8 to 1.5 at room temperature, and 0.4 to 0.9 at 100 K.", "at_300_k_w_per_m_k": 0.667, "along_x_y_and_z_at_300_k_w_per_m_k": [0.658, 0.561, 0.781], "by_temperature_w_per_m_k": {"100 K": 0.359, "150 K": 0.493, "200 K": 0.577, "250 K": 0.631, "300 K": 0.667, "400 K": 0.709, "500 K": 0.732, "600 K": 0.746}, "notes_on_the_results": {"cautions": ["Its response to a field was very uneven, or off by over 10% by the program's estimate, so it was run again without the field."]}}, "notes_on_the_results": {"caution": ["Some or all of this glass's cells have partly unmixed, into domains about as wide as a cell. So the values can depend on the cell's size, and needn't be a uniform glass's."]}, "run_times": ["r²SCAN+rVV10 relaxation, perturbation theory with a field and Allen–Feldman sums in our DFT code (119 atoms): 818 s on 16 vCPUs (AMD EPYC).", "r²SCAN+rVV10 relaxation, perturbation theory and Allen–Feldman sums in our DFT code (119 atoms): 684 s on 16 vCPUs (AMD EPYC)."]}